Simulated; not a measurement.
{"formula": "Ti2Pd5Pt", "space_group": "Pbam", "property": "Bader charges", "method": {"name": "r²SCAN, with Bader's analysis of the density", "program": "our DFT code", "known_error": "In our tests on over 100 crystals, our DFT code's and VASP's mean charges of an element differed by 0.01 e in the median, and by about 0.3 e at most, in perchlorates, where our DFT code's match a calculation with all the electrons."}, "notes": ["A Bader charge is not an oxidation state: in a salt it's usually smaller, and in an alloy it also counts how the atoms share the space.", "Our own script averages the atoms' charges, and gives any maximum of the density on a bond between two like atoms of a non-metal or metalloid to those atoms.", "Electrons between the atoms, as in an electride, count as an atom's unless the density has a maximum there.", "The values leave out spin–orbit coupling."], "values": {"mean_charges_e": {"Ti": 1.61, "Pd": -0.47, "Pt": -0.86}, "mean_basin_volumes_Å3": {"Ti": 9.4, "Pd": 16.2, "Pt": 18.6}}, "structure": {"cell": {"a": 5.521, "b": 11.043, "c": 3.885}, "sites": [["Ti", "4g", 0.2436, 0.3764, 0], ["Pd", "2b", 0, 0, 0.5], ["Pd", "4g", 0.2458, 0.1261, 0], ["Pd", "4h", 0.0049, 0.75, 0.5], ["Pt", "2d", 0, 0.5, 0.5]], "relaxed_in": "r²SCAN", "starting_structure": "a calculated one from the Alexandria database"}, "ground_state": {"method": "r²SCAN", "program": "our DFT code", "energy_above_hull_meV_per_atom": 11, "magnetic_order": "none"}, "run_times": {"this_property": ["Our DFT code, r²SCAN single point with Bader charges (16 atoms, 378 k-points): 22 s on 16 vCPUs (Intel Xeon)."]}}